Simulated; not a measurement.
{"material": "GaSe-type Ga₂SeTe (Te–Ga–Ga–Se from the bottom) on GaSe-type Ga₂SeTe (Se–Ga–Ga–Te from the bottom), antiparallel", "series": ["One layer on GaSe-type Ga₂SeTe (Se–Ga–Ga–Te from the bottom), antiparallel, on a common lattice: the upper layer changes", "GaSe-type Ga₂SeTe (Te–Ga–Ga–Se from the bottom) on one layer, antiparallel, on a common lattice: the lower layer changes", "Bilayers of one compound, of GaSe's type, with a centre of inversion: the compound changes"], "method": "Plane-wave PAW DFT in VASP, with static nuclei and a dipole correction, for a free-standing stack. It's relaxed in r²SCAN+rVV10 at 480 eV and 12×12 k-points, and again in each of rev-vdW-DF2, optB86b-vdW and LDA, on that method's own lattice. The lattice is the lone layer's. HSE06-D3(BJ) gives single points on the r²SCAN+rVV10 structures, at 350 eV and 6×6 k-points. Levels are generalised Kohn–Sham ones, on the mesh and the lines of symmetry, or for HSE06 on its mesh and at the main method's edges and valleys. Spin–orbit coupling is left out unless it's named, and starts with spin were tried in r²SCAN+rVV10. Each layer's type of structure is assumed, and it may never have been made in that form. The whole upper layer is shifted along the cell's long diagonal, and at each shift only its mean place in the plane is held. Each stacking keeps its symmetry, which in the hollows is threefold. Barriers and stresses are read from a Fourier series through those energies and slopes. Real bilayers switch by moving their walls, so the barrier gives no coercive field. The FFT grids are set by hand, so that compared runs share them, and VASP warns wherever one is under its accurate size.", "definitions": "In the eclipsed stacking the facing anions lie over each other, and the hollow ones are a third and two thirds of the cell's long diagonal from it. A stacking's letters are its planes' sites from the bottom, with capitals for the anions and a space between layers. Two layers are parallel if the sites run the same way from the first plane of each to its second. The binding energy is against the layers alone on the same lattice, per area of one interface, and a spacing is between the facing planes of atoms.", "known_errors": ["Against measurements, r²SCAN+rVV10's mean absolute error, as a share of their mean, is 16% for the steps of BN's and four dichalcogenides' parallel stacks of 2 to 6 layers (chiefly Wang et al., arXiv:2108.07659, and Cao et al., arXiv:2407.20303; 14 values, mostly too low; 18% in changes between like cases, with 13 of 16 the right way; mark met); 2.8% for a BN bilayer's steps up to 1.7 GPa (arXiv:2609.30491; 5 values, mostly too high; 13% in changes between like cases, with 10 of 10 the right way; mark met); 6% for the splittings at K between the layers of WSe₂ (2 values; 36% in changes between like cases, with 1 of 1 the right way; mark met); 7% for bilayers' shear modes (10 values, mostly too low; 29% in changes between like cases, with 4 of 4 the right way; mark met); 6% for their breathing modes (7 values, mostly too low; 48% in changes between like cases, with 5 of 5 the right way; mark met); 51% for a shear wall's width in WS₂ (Weston et al., arXiv:1911.12664, who don't define it; 1 value, too high; mark missed); 0.3% for hexagonal layers' lattice constants, against their bulk crystals' (11 values, mostly too high; 2.2% in changes between like cases, with 53 of 53 the right way; mark met); 1.6% for the distances between layers' middles, against their bulk crystals' (13 values, mostly too high; 3.4% in changes between like cases, with 67 of 67 the right way; mark met). The marks are our own, and were set beforehand.", "Barriers and binding energies weren't checked against measurements. In an early sample of these bilayers, the bridge's energy differs from the RPA's by 6% (40 cases, and 30% at worst) in r²SCAN+rVV10, and by 77% (40 cases, mostly above, and 124% at worst) in HSE06-D3(BJ). Neither the RPA nor HSE06-D3(BJ) has its own spacings, on which that energy depends steeply.", "The LDA has no long-range dispersion. Its binding energies in an early sample of bilayers differ from r²SCAN+rVV10's by 34% (144 cases, mostly below, and 50% at worst).", "In an early sample, Quantum ESPRESSO differs from VASP by 7% (47 cases, mostly below, and at worst −9.9 against +1.9 mV) in the step, and 11% (56 cases, mostly below, and 18% at worst) in the bridge's energy. Each such percentage is the sum of the differences' sizes over the sum of the values'. A later case can differ by more than the sample's worst.", "A Janus layer's own step differs between the codes through Quantum ESPRESSO's potentials, which were made for PBE. In one MoSSe layer its step is 11% under VASP's with PseudoDojo's and 5% over with SG15's, while harder potentials move VASP's by under 2%.", "Band edges and gaps weren't checked against measurements. These methods' gaps, HSE06's included, are usually under a free layer's quasiparticle gap."], "layers_from_the_bottom": [{"layer": "GaSe-type Ga₂SeTe (Se–Ga–Ga–Te from the bottom)", "structure": "of GaSe's type", "r²SCAN+rVV10": {"own_lattice_constant_A": 3.914, "strain_percent": 0.0, "size_of_its_own_step_V": 0.357}}, {"layer": "GaSe-type Ga₂SeTe (Te–Ga–Ga–Se from the bottom)", "structure": "of GaSe's type", "r²SCAN+rVV10": {"own_lattice_constant_A": 3.914, "strain_percent": 0.0, "size_of_its_own_step_V": 0.357}}], "symmetry": "The pair has a centre of inversion at every shift, so no stacking has a dipole, and it isn't a sliding ferroelectric.", "lattice_constant_A": {"r²SCAN+rVV10": 3.914, "rev-vdW-DF2": 3.945, "optB86b-vdW": 3.935, "LDA": 3.865}, "binding_energy_in_the_lower_hollow_meV_per_A2": {"r²SCAN+rVV10": 15.44, "LDA": 10.43}, "stackings": {"first hollow": {"sites": "AbbA BaaB", "spacing_A": {"r²SCAN+rVV10": 3.596, "rev-vdW-DF2": 3.47, "optB86b-vdW": 3.466, "LDA": 3.34}, "upward_force_left_on_the_upper_layer_eV_per_A_per_cell": {"HSE06-D3(BJ)": -0.125}, "shear_mode_of_rigid_layers_per_cm": {"r²SCAN+rVV10": 12.6, "optB86b-vdW": 13.3, "LDA": 14.7}, "breathing_mode_of_rigid_layers_per_cm": {"r²SCAN+rVV10": 22.8, "rev-vdW-DF2": 23.7, "optB86b-vdW": 23.8, "LDA": 25.1}, "gap_eV": {"r²SCAN+rVV10": 1.522, "rev-vdW-DF2": 0.964, "rev-vdW-DF2 with spin–orbit coupling": 0.683, "optB86b-vdW": 1.007, "LDA": 1.009, "HSE06": 1.881}, "valence_and_conduction_edges_against_the_vacuum_above_eV": {"r²SCAN+rVV10": [-5.645, -4.123], "rev-vdW-DF2": [-5.596, -4.632], "rev-vdW-DF2 with spin–orbit coupling": [-5.305, -4.621], "optB86b-vdW": [-5.532, -4.525], "LDA": [-5.453, -4.444], "HSE06": [-5.847, -3.966]}, "their_places": {"r²SCAN+rVV10": ["0.19 of the way from Γ to K, with 50% and 50% on the layers from the bottom", "Γ, with 50% and 50% on the layers from the bottom"], "rev-vdW-DF2 with spin–orbit coupling": ["Γ, with 50% and 50% on the layers from the bottom", "Γ, with 50% and 50% on the layers from the bottom"], "HSE06": ["0.19 of the way from Γ to K, with 50% and 50% on the layers from the bottom", "Γ, with 50% and 50% on the layers from the bottom"]}}, "second hollow": {"sites": "AbbA CbbC", "energy_over_the_first_hollow_meV_per_cell": {"r²SCAN+rVV10": 10.09, "LDA": 14.36, "HSE06-D3(BJ)": 9.24}, "spacing_A": {"r²SCAN+rVV10": 3.621, "rev-vdW-DF2": 3.471, "optB86b-vdW": 3.475, "LDA": 3.369}, "upward_force_left_on_the_upper_layer_eV_per_A_per_cell": {"HSE06-D3(BJ)": -0.124}, "shear_mode_of_rigid_layers_per_cm": {"r²SCAN+rVV10": 11.2, "optB86b-vdW": 12.4, "LDA": 13.0}, "breathing_mode_of_rigid_layers_per_cm": {"r²SCAN+rVV10": 21.3, "rev-vdW-DF2": 21.8, "optB86b-vdW": 21.9, "LDA": 21.8}, "gap_eV": {"r²SCAN+rVV10": 1.522, "rev-vdW-DF2": 0.956, "rev-vdW-DF2 with spin–orbit coupling": 0.718, "optB86b-vdW": 1.028, "LDA": 1.046, "HSE06": 1.882}, "valence_and_conduction_edges_against_the_vacuum_above_eV": {"r²SCAN+rVV10": [-5.642, -4.119], "rev-vdW-DF2": [-5.583, -4.627], "rev-vdW-DF2 with spin–orbit coupling": [-5.334, -4.616], "optB86b-vdW": [-5.548, -4.52], "LDA": [-5.485, -4.439], "HSE06": [-5.845, -3.962]}, "their_places": {"r²SCAN+rVV10": ["0.19 of the way from Γ to K, with 50% and 50% on the layers from the bottom", "Γ, with 50% and 50% on the layers from the bottom"], "rev-vdW-DF2 with spin–orbit coupling": ["Γ, with 50% and 50% on the layers from the bottom", "Γ, with 50% and 50% on the layers from the bottom"], "HSE06": ["0.19 of the way from Γ to K, with 50% and 50% on the layers from the bottom", "Γ, with 50% and 50% on the layers from the bottom"]}}, "bridge": {"sites": "midway between the hollows", "energy_over_the_first_hollow_meV_per_cell": {"r²SCAN+rVV10": 19.84, "LDA": 25.32, "HSE06-D3(BJ)": 32.05}, "spacing_A": {"r²SCAN+rVV10": 3.732, "LDA": 3.517}, "upward_force_left_on_the_upper_layer_eV_per_A_per_cell": {"HSE06-D3(BJ)": -0.119}}, "eclipsed": {"sites": "AbbA AccA", "energy_over_the_first_hollow_meV_per_cell": {"r²SCAN+rVV10": 76.75, "LDA": 77.26, "HSE06-D3(BJ)": 138.13}, "spacing_A": {"r²SCAN+rVV10": 4.297, "rev-vdW-DF2": 4.185, "optB86b-vdW": 4.172, "LDA": 4.15}, "upward_force_left_on_the_upper_layer_eV_per_A_per_cell": {"HSE06-D3(BJ)": -0.098}}}, "sliding_between_the_hollows": {"methods_agree_on_the_lower_hollow": "yes", "barrier_from_the_lower_hollow_meV_per_cell": {"r²SCAN+rVV10": 20.41, "LDA": 26.19}, "barrier_from_the_lower_hollow_meV_per_A2": {"r²SCAN+rVV10": 1.538, "LDA": 2.024}, "barrier_from_the_higher_hollow_meV_per_cell": {"r²SCAN+rVV10": 10.32, "LDA": 11.83}, "largest_shear_stress_out_of_the_lower_hollow_MPa": {"r²SCAN+rVV10": 289.0, "LDA": 401.0}}, "r²SCAN+rVV10_along_the_long_diagonal": {"shift_from_the_eclipsed_stacking_A": [0.0, 1.13, 2.26, 2.825, 3.39, 3.955, 4.52, 5.65], "energy_meV_per_cell": [76.75, 48.43, 0.0, 9.87, 19.84, 16.88, 10.09, 50.58], "spacing_A": [4.297, 3.996, 3.596, 3.662, 3.732, 3.689, 3.621, 4.01]}, "r²SCAN+rVV10_structure_in_the_first_hollow": {"cell_A": [[3.39, -1.9572, 0.0], [3.39, 1.9572, 0.0], [0.0, 0.0, 27.0]], "fractional_positions": {"Se": "0.0000 0.0000 0.2538; 0.3333 0.3333 0.7462", "Ga": "0.3333 0.3333 0.2941; 0.3333 0.3333 0.3841; 0.0000 0.0000 0.6159; 0.0000 0.0000 0.7059", "Te": "0.0000 0.0000 0.4334; 0.3333 0.3333 0.5666"}}, "run_times": ["r²SCAN+rVV10 relaxation in VASP, 3 runs (4 atoms): 151 to 810 s each on 8 vCPUs (AMD EPYC).", "r²SCAN+rVV10 relaxation in VASP, 3 runs (8 atoms): 604 to 973 s each on 16 vCPUs (AMD EPYC, Intel Xeon).", "r²SCAN+rVV10 relaxation in VASP, 6 runs (8 atoms): 616 to 1,080 s each on 32 vCPUs (AMD EPYC, Intel Xeon).", "r²SCAN+rVV10 single point and bands in VASP, 2 runs (8 atoms): 225 to 335 s each on 32 vCPUs (AMD EPYC).", "r²SCAN+rVV10 single points in VASP, 2 runs (8 atoms): 852 to 1,048 s each on 16 vCPUs (AMD EPYC, Intel Xeon).", "rev-vdW-DF2 relaxation in VASP, 5 runs (4 to 8 atoms): 83 to 386 s each on 8 vCPUs (AMD EPYC, Intel Xeon).", "rev-vdW-DF2 relaxation in VASP, 5 runs (8 atoms): 297 to 561 s each on 16 vCPUs (AMD EPYC).", "rev-vdW-DF2 single point and bands in VASP, 2 runs (8 atoms): 153 to 174 s each on 16 vCPUs (AMD EPYC, Intel Xeon).", "rev-vdW-DF2 single point and bands with spin–orbit coupling in VASP, 2 runs (8 atoms): 496 to 752 s each on 32 vCPUs (AMD EPYC).", "rev-vdW-DF2 single points in VASP, 2 runs (8 atoms): 767 to 1,345 s each on 8 vCPUs (AMD EPYC).", "optB86b-vdW relaxation in VASP, 5 runs (4 to 8 atoms): 72 to 633 s each on 8 vCPUs (AMD EPYC, Intel Xeon).", "optB86b-vdW relaxation in VASP, 5 runs (8 atoms): 269 to 512 s each on 16 vCPUs (AMD EPYC, Intel Xeon).", "optB86b-vdW single point and bands in VASP, 2 runs (8 atoms): 211 to 417 s each on 16 vCPUs (AMD EPYC).", "optB86b-vdW single points in VASP, 2 runs (8 atoms): 530 to 748 s each on 8 vCPUs (AMD EPYC).", "LDA relaxation in VASP, 5 runs (4 to 8 atoms): 62 to 267 s each on 8 vCPUs (AMD EPYC, Intel Xeon).", "LDA relaxation in VASP, 5 runs (8 atoms): 259 to 407 s each on 16 vCPUs (AMD EPYC, Intel Xeon).", "LDA single point and bands in VASP, 2 runs (8 atoms): 157 to 179 s each on 16 vCPUs (AMD EPYC).", "LDA single points in VASP, 2 runs (8 atoms): 551 to 578 s each on 8 vCPUs (AMD EPYC).", "HSE06-D3(BJ) single point in VASP, 4 runs (8 atoms): 664 to 811 s each on 32 vCPUs (AMD EPYC, Intel Xeon).", "r²SCAN+rVV10 single points with spin in VASP, 2 runs (8 atoms): 745 to 817 s each on 16 vCPUs (AMD EPYC, Intel Xeon).", "r²SCAN+rVV10 single points of the layers, together and alone, in VASP, 2 runs (8 atoms): 278 to 515 s each on 16 vCPUs (AMD EPYC)."]}